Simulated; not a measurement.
{"material": "amorphous As₃₉Ge₁₈Te₂₈Se₁₅", "nominal_atomic_percent": {"As": 39.0, "Ge": 18.0, "Se": 15.0, "Te": 28.0}, "how_its_cells_were_made": "A learned potential (a NEP) cooled 6 melts of about 100 atoms (starting temperature 1200 K) at 0.7 K/ps, under 0.3 GPa, and another, PET-MAD, annealed them. VASP, in r²SCAN+rVV10 without spin, then relaxed each glass's atoms and volume at 0 K. The melts were cooled under a load, which was chosen to bring six trial glasses near their measured densities. So fast a quench leaves more disorder than a real glass has, and the composition may really crystallise or unmix.", "cell": "Number 2 of 6. One cell's values scatter about the glass's.", "atoms_in_the_cell": {"As": 40, "Ge": 18, "Se": 15, "Te": 28}, "structure": {"method": "A learned potential's quench, last relaxed in r²SCAN+rVV10 by our DFT code.", "cubic_cell_side_angstrom": 14.611, "positions_angstrom": {"As": [[4.35, 0.38, 4.63], [9.96, 0.17, 0.71], [3.38, 4.11, 3.62], [5.92, 6.07, 5.94], [1.09, 11.04, 13.52], [11.69, 12.98, 0.94], [1.93, 12.41, 0.8], [10.77, 3.03, 9.9], [1.73, 4.04, 9.89], [4.65, 5.59, 2.02], [13.24, 1.85, 2.63], [5.22, 3.52, 10.9], [5.82, 1.55, 12.31], [13.83, 10.28, 0.34], [0.57, 0.06, 9.32], [8.15, 4.34, 12.45], [9.0, 14.16, 9.28], [10.3, 13.18, 3.97], [8.45, 5.13, 7.36], [8.34, 0.13, 6.99], [5.2, 13.56, 8.92], [0.53, 11.0, 2.33], [7.19, 14.25, 2.86], [8.64, 6.19, 3.02], [13.24, 10.24, 10.21], [10.19, 5.02, 11.25], [14.3, 12.73, 12.41], [7.85, 10.84, 9.43], [0.94, 14.1, 5.87], [13.04, 11.73, 8.2], [7.35, 10.04, 13.71], [2.64, 8.22, 4.49], [7.44, 2.68, 1.23], [8.26, 1.85, 12.42], [2.51, 13.43, 3.97], [1.14, 4.52, 2.62], [1.13, 8.04, 7.45], [7.09, 13.02, 10.41], [9.47, 0.73, 3.1], [10.57, 13.9, 6.3]], "Ge": [[9.27, 3.91, 14.59], [6.78, 9.63, 11.32], [14.41, 8.16, 9.57], [8.86, 6.3, 9.57], [1.47, 11.76, 6.7], [4.2, 11.3, 9.18], [8.64, 1.82, 10.03], [2.43, 9.38, 2.3], [0.85, 6.55, 3.98], [6.76, 4.52, 2.72], [7.98, 8.34, 2.01], [14.46, 7.93, 0.71], [4.14, 7.58, 9.29], [9.83, 10.07, 13.84], [13.27, 14.22, 14.08], [14.56, 6.11, 12.03], [11.02, 9.31, 10.56], [4.77, 7.11, 3.95]], "Se": [[0.12, 3.03, 4.22], [7.14, 7.75, 14.47], [7.86, 12.27, 4.03], [13.15, 6.17, 10.1], [13.5, 6.08, 14.17], [13.61, 7.69, 2.94], [9.8, 11.33, 10.76], [10.9, 8.23, 12.67], [2.2, 7.64, 0.65], [10.79, 12.19, 13.36], [3.32, 2.26, 10.13], [10.14, 8.12, 8.7], [1.8, 11.35, 9.04], [1.07, 4.05, 12.21], [1.29, 7.98, 11.48]], "Te": [[6.49, 3.6, 5.1], [10.58, 5.65, 1.43], [1.5, 14.5, 11.83], [6.53, 7.03, 10.79], [3.56, 1.78, 2.53], [4.35, 10.5, 11.66], [6.23, 9.29, 3.66], [14.35, 9.81, 6.12], [11.96, 1.04, 12.27], [5.17, 9.42, 7.62], [7.69, 13.43, 0.39], [10.69, 11.4, 7.04], [9.67, 6.77, 5.31], [13.08, 14.06, 3.61], [3.61, 11.39, 5.28], [14.49, 2.56, 8.79], [12.61, 14.12, 9.5], [14.51, 5.97, 6.36], [11.67, 2.91, 14.35], [2.93, 0.98, 6.74], [3.98, 5.51, 7.56], [4.18, 11.12, 1.46], [6.43, 12.95, 6.62], [6.72, 3.05, 8.74], [5.39, 3.25, 14.29], [0.28, 1.31, 0.62], [10.15, 9.73, 1.81], [10.73, 3.88, 7.46]]}}, "density": {"method": "The volume that VASP's r²SCAN+rVV10 gave after the learned potential's quench.", "known_error": "It was about 4% under the measured density in 32 chalcogenide glasses and films.", "g_per_cm3": 4.82}, "thermal_conductivity": {"method": "Calculated by the harmonic theory of Allen and Feldman, in r²SCAN+rVV10 without spin, by our plane-wave PAW DFT code. That relaxed the cell's atoms again at its volume, to 0.003 eV/Å, and found its force constants by perturbation theory, at 300 eV and Γ. They were interpolated to 4×4×4 wavevectors, with the long-ranged forces of the Born charges. A mode's diffusivity sums its couplings to the others by the heat flux, and we gave that sum's delta function a Gaussian's standard deviation of 0.38 meV, which is four spacings of the lower half of the modes. The modes have Bose–Einstein statistics, and the structure is frozen at every temperature. Anharmonicity, the long free paths of sound waves, any electrons' heat and a film's interfaces are left out.", "known_error": "It usually reads low, and it failed its check on changes. For about 35 chalcogenide glasses and films at room temperature, it gave a median of about 0.75 of the measured value, and 0.6 to 1.15 for eight in ten. Most bulk selenides read about 0.7, as did Ge₂Sb₂Te₅, the best-measured film, while one laboratory's films and two Te-rich glasses mostly read high. It followed the changes among bulk Ge–Ga–Se glasses, but among like tellurides it did worse than assuming none. Other temperatures are unchecked, and many such glasses soften or crystallise below 600 K.", "at_300_k_w_per_m_k": 0.135, "along_x_y_and_z_at_300_k_w_per_m_k": [0.118, 0.134, 0.152], "by_temperature_w_per_m_k": {"100 K": 0.123, "150 K": 0.13, "200 K": 0.133, "250 K": 0.134, "300 K": 0.135, "400 K": 0.136, "500 K": 0.136, "600 K": 0.136}}, "dielectric_response": {"method": "Perturbation theory in r²SCAN+rVV10 by our DFT code, on one shifted k-point, with the ions' part from the harmonic modes at Γ. One soft mode can dominate that part in a cell.", "known_error": "These weren't checked against measurements, and defect levels in a quenched cell's gap can inflate them. In 99 chalcogenide cells the electronic constant was a median 6% above that of a method in VASP, and the static one 9%. In this cell, the program warned that the k-points may be too few for this response.", "electronic_dielectric_constant": 11.5, "static_dielectric_constant": 16.3, "mean_born_charges_e": {"As": 0.46, "Ge": 2.0, "Se": -1.67, "Te": -1.04}}, "run_times": ["r²SCAN+rVV10 relaxation, perturbation theory with a field and Allen–Feldman sums in our DFT code (101 atoms): 1,161 s on 16 vCPUs (AMD EPYC)."]}